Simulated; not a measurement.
{"formula": "Ag7FeF12", "space_group": "R-3", "property": "magnetic ground state among collinear orders", "method": {"name": "r²SCAN+U (U = 2.5 eV on Fe)", "program": "dft", "known_error": "On oxides and halides with a U in our tests, it told rightly whether a magnet has a net moment or is an antiferromagnet in 158 of 184, missed measured ordered moments by 0.3 μB on average, and gave an order to 10 of 11 that really have none. Its competing phases and elements may have used any of our builds. Put on one zero, their energies agreed within 0.13 meV per atom in nine of ten, but about one magnetic run in fifty ended in another state."}, "notes": ["The moments are spins alone, and a site's is that within a sphere whose radius is about 0.4 of its atom's shortest bond.", "A label such as Ag1 counts that element's sites, in the structure's order.", "The polarisation is averaged over about 0.1 eV."], "caution": "Some of these results are doubtful; see the notes after them.", "values": {"magnetic_order": "ferrimagnetic", "kind_of_order_is_decided_in_this_method": true, "net_moment_μB_per_formula_unit": 3.0, "magnetisation_T": 0.12, "site_moments_μB": {"Ag1": -0.25, "Ag2": -0.17, "Fe": 4.07, "F1": -0.09, "F2": 0.07}, "spin_polarisation_at_fermi_level_percent": 99, "whole_band_gap_of_the_insulating_spin_eV": 1.86, "list_of_orders": [{"order": "parallel spins on Fe with Ag1 opposed", "energy_meV_per_magnetic_atom": 0}, {"order": "spins opposed in 1/3 of the Fe–Fe pairs at 6.70 Å", "energy_meV_per_magnetic_atom": 33}, {"order": "spins opposed in all of the Fe–Fe pairs at 6.70 Å", "energy_meV_per_magnetic_atom": 46}, {"order": "spins opposed in 2/3 of the Fe–Fe pairs at 6.70 Å", "energy_meV_per_magnetic_atom": 48}]}, "structure": {"cell": {"a": 10.174, "c": 9.685}, "sites": [["Ag", "3a", 0, 0, 0], ["Ag", "18f", -0.0581, 0.3808, 0.1693], ["Fe", "3b", 0, 0, 0.5], ["F", "18f", 0.1391, 0.4538, 0.7729], ["F", "18f", 0.0358, 0.8605, 0.3901]], "relaxed_in": "r²SCAN+U (U = 2.5 eV on Fe)", "starting_structure": "a calculated one from the Alexandria database"}, "ground_state": {"method": "r²SCAN+U", "program": "dft", "energy_above_hull_meV_per_atom": 23}, "notes_on_the_results": {"notes": ["By their coarse meshes of k-points, the list's energies can be several meV off.", "The crystal's relaxation moved far from the starting structure.", "The pairs that F bridges at over 140° are Ag–F–Fe at 4.16 Å (147°), all opposed; and Ag–F–Ag at 4.51 Å (169°), all parallel.", "This is the lowest state found from 37 collinear starts. The list's distances and energies, per Fe, are from rougher runs with fewer k-points, on one structure close to the final one. With the two compared states relaxed and with the full k-points, the best other state whose large spins aren't parallel lies 17.7 meV per Fe higher.", "The electrons with a U may settle in several states, and this is the lowest that a search found in this cell.", "The ground state's Fermi level lies about 0.3 eV below a gap of about 1.4 eV, with 2 holes between them for every 20 atoms. It is a half-metal, with its gap in the minority spin.", "The crystal comes out as a metal with its U, which suits insulators: a U favours moments, and an order of charges or orbitals that would open a gap can be missed."]}}